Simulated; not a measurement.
{"formula": "ScPd3Ga", "space_group": "Cmcm", "property": "Bader charges", "method": {"name": "r²SCAN, with Bader's analysis of the density", "program": "our DFT code", "known_error": "In our tests on over 100 crystals, our DFT code's and VASP's mean charges of an element differed by 0.01 e in the median, and by about 0.3 e at most, in perchlorates, where our DFT code's match a calculation with all the electrons."}, "notes": ["Sites are numbered by element in the order of the structure's list, and are given only where an element's atoms differ by 0.05 e or more.", "A Bader charge is not an oxidation state: in a salt it's usually smaller, and in an alloy it also counts how the atoms share the space.", "Our own script averages the atoms' charges, and gives any maximum of the density on a bond between two like atoms of a non-metal or metalloid to those atoms.", "Electrons between the atoms, as in an electride, count as an atom's unless the density has a maximum there."], "structure": {"cell": {"a": 4.555, "b": 15.199, "c": 4.531}, "sites": [["Sc", "4c", 0, 0.1486, 0.25], ["Pd", "4c", 0, 0.5556, 0.25], ["Pd", "4c", 0, 0.7482, 0.25], ["Pd", "4c", 0, 0.9422, 0.25], ["Ga", "4c", 0, 0.359, 0.25]], "relaxed_in": "r²SCAN", "starting_structure": "a calculated one from the Alexandria database"}, "values": {"mean_charges_e": {"Sc": 1.64, "Pd": -0.67, "Ga": 0.36}, "charges_of_unlike_sites_e": {"Pd1": -0.55, "Pd2": -0.83, "Pd3": -0.61}, "mean_basin_volumes_Å3": {"Sc": 9.8, "Pd": 18.4, "Ga": 13.6}}, "ground_state": {"method": "r²SCAN", "program": "our DFT code", "energy_above_hull_meV_per_atom": 53, "magnetic_order": "none"}, "run_times": {"this_property": ["Our DFT code, r²SCAN single point with Bader charges (10 atoms, 576 k-points): 41 s on 4 vCPUs (AMD EPYC)."]}}